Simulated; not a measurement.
{"property": "capture of carriers at a defect's level", "host": "Hf₀.₅Zr₀.₅O₂ in hafnia's polar orthorhombic form, with Hf and Zr in alternate (001) planes", "formula": "HfZrO4", "space_group": "Pc", "defect": "Ga on a site of Hf next to Ta on a site of Hf", "symbol": "Ga_Hf–Ta_Hf", "level": "(+1/0)", "series": ["Capture at the levels of Ga_Hf–Ta_Hf in Hf₀.₅Zr₀.₅O₂ in hafnia's polar orthorhombic form, with Hf and Zr in alternate (001) planes", "Capture at the (+1/0) level of Ga_Hf in Hf₀.₅Zr₀.₅O₂ in hafnia's polar orthorhombic form, with Hf and Zr in alternate (001) planes, alone and with a neighbouring defect", "Capture at the (+1/0) level of Ta_Hf in Hf₀.₅Zr₀.₅O₂ in hafnia's polar orthorhombic form, with Hf and Zr in alternate (001) planes, alone and with a neighbouring defect"], "method": "Every value is calculated by DFT, and not measured, in our plane-wave PAW DFT code. Each is under its method's name: the screened hybrid HSE06; DD-r²SCAN, which is r²SCAN with a share of 1/ε∞ = 0.205 of unscreened exact exchange; the middle-range hybrid HISS; or plain r²SCAN, whose gap is too narrow. The cell has 144 sites, on r²SCAN's lattice, with one mean-value k-point and smooth cutoffs centred on 510 eV (HSE06 and HISS) and 540 eV (DD-r²SCAN and r²SCAN). Each charge's start came from a search of many sites, shapes and spins in r²SCAN and HSE06, on an earlier build. HSE06 relaxed those starts. To find two states that a downhill path joins, one charge's structure is then given the other charge and relaxed. Each method relaxed both states at those spins, and followed each along the line through the minima, with closed shells kept unpolarised. Lower electronic states were searched for at both minima's structures, and not at the other points. The points take a looser SCF tolerance than the default, which moved a test's energy by under 0.2 meV. Where the carrier leaves its orbital on the defect, the difference of the two curves is extended as a straight line. Levels have Kumagai and Oba's correction (Phys. Rev. B 89, 195205), and count from that method's own band edges. The ions beyond the cell are added, as a second vibration that a point charge displaces, to the relaxation energies, Huang–Rhys factors, light, barriers and cross-sections. Cross-sections follow Alkauskas, Yan and Van de Walle (Phys. Rev. B 90, 075202), on each method's anharmonic curves. All take HSE06's electron–phonon coupling with the bands within 26 meV of the edge, uncorrected for the cell's charge, and a point charge's Sommerfeld factor at HSE06's harmonic mean mass. That analysis is by our own code. There is no spin–orbit coupling, dispersion term, vibrational entropy or narrowing of the gap by vibrations.", "lab_check": {"result": "This kind missed most of the marks that were set before it was compared with measurements. Only its levels passed. The figures are HSE06's, mostly for Si, Ge and GaN, and no gate oxide or silicon nitride was checked.", "levels": "Passed in HSE06 and DD-r²SCAN, and missed in the other two. 55 of 57 were found, and missed by 0.13 eV on average (10% of the gap), and by up to 0.67. DD-r²SCAN's missed by 0.13, HISS's by 0.18 and r²SCAN's by 0.28. Differences within a host missed by 0.14 eV, which is 90% of their mean size, though those over 0.2 eV had the right sign in 93% of pairs. The only three in oxides (Ga₂O₃ and ZnO) were all about 0.4 eV too shallow (34 to 71% of their depth). HSE06's gaps of GaN and AlN are 8% too narrow, and the other hybrids' 5 to 16% too wide. Oxides' gaps may be further off.", "relaxation_energies": "Missed. 20 were too large by 0.17 eV on average (53% of the measured mean), as an offset and not a factor, and the other hybrids' were larger still. In GaN about 0.07 eV of that comes from how the measured ones are defined. Changes within a host were good to 28%, and those over 0.1 eV had the right sign in 96% of pairs. Ten phonon energies were 37% too low, largely as they leave out the ions beyond the cell.", "light": "Missed. All 16 energies were too low, by 0.45 eV on average (17%; DD-r²SCAN's missed by 12% and HISS's by 11%) and by up to 1.3 in ZnO, though changes over 0.2 eV within a host all had the right sign. Ten widths in GaN were within 11% on average, but their order was unreliable.", "cross_sections": "Missed badly. 30 of 44 got a value. The 16 that release under three times their relaxation energy were off by a median factor of 10, and by up to 10⁵. The other 14 were off by a median factor of about 6,000, and by up to 10¹⁰ or more, nearly all too low, as were all 7 at attractive centres.", "barriers": "Missed. The cross-sections' own had a value for only 11, which missed by 0.02 eV on average, or as much as their size. Of the 16 classical barriers on the curves, 8 were under 0.1 eV, and the rest were 0.12 to 2.3 eV. So a high barrier or a small cross-section here doesn't show that the real capture is slow."}, "known_error": "A random sample, of 69 levels of 25 defects, was repeated in HSE06 in a cell about twice as large, at one k-point. In gaps over 2 eV the levels moved by 0.3% of the gap on average, the relaxation energies by 1.5% of their mean and the barriers by 5% of theirs. In narrower gaps those were 1.3%, 7% and 27%, the last mostly in a few cases. Cross-sections typically moved under twofold, but at worst by over 10⁵ (in Ge). By the later, fuller set of those repeats, about one in nine distances between the minima, and one in seven Huang–Rhys factors, moved by 10% or more. Searching 26 crossings in all coordinates changed their barriers by about 20% of their mean, and lowered 5 by over 0.1 eV. In a small cell, VASP's HSE06 repeated 172 sums of the two relaxation energies to 0.3% of their mean in the wider gaps, and to 0.5% in the narrower. In one more it ended in another electronic state, and was 55% higher. A barrier that rests on an extended curve is rough. Searching 61 defects again, with three times the random moves, found a lower state at 7 of their 183 stable charges (4%).", "definitions": "Q is the mass-weighted distance along the straight line from the higher charge's minimum (x = 0) to the lower's (x = 1). A charge's relaxation energy is its energy at the other's structure above its own minimum. Its phonon energy is from the cell's curvature along Q about that minimum, and its Huang–Rhys factor counts the phonons in its relaxation. A barrier on the curves is the least classical energy at which the two states meet, with the carrier at its band's edge. Tunnelling or a crossing off the line can make a real activation energy far lower, and a repulsive centre's field adds to it. Marcus's is (released − λ)²/4λ, for the mean relaxation energy λ, where the two are within twofold. A capture is inverted if it releases more than the final charge's relaxation energy. Light's energies are vertical ones, between the level and that band's edge. They're given where they lie in the gap and both charges keep the carrier on the defect, and don't show that it glows. A width is at half height, for a Gaussian. It takes one vibration along the line for all those in the cell, and so is narrower than they would give wherever soft and stiff ones both take part. A cross-section is for direct capture by many phonons alone, into one final structure, and is the coefficient over √(3kT/m), with the density-of-states mass. It leaves out capture through excited or hydrogen-like states, other vibrations, Auger capture and light, so a real one can be far larger. The carrier is taken to be in its band, though many oxides trap holes by themselves. A host's atom between the sites, with an empty site beside it, has sometimes just swung aside by about 1 Å, with its bonds whole. A small v is a vacancy.", "notes_with_values_in_HSE06_unless_they_name_another_method": ["In this host HSE06 traps a hole with no defect, about 0.35 eV from its band's edge. So a defect binds one only by as much as its level is deeper than that.", "Some of these results are doubtful; see the notes after them."], "band_gap_eV": {"HSE06": 5.62, "DD-r²SCAN": 6.33, "HISS": 6.49, "r²SCAN": 4.47}, "level_above_valence_band_eV": {"HSE06": 0.73, "DD-r²SCAN": 1.16, "HISS": 1.28, "r²SCAN": 0.11}, "distance_between_the_minima_u½Å": {"HSE06": 3.17, "DD-r²SCAN": 3.3, "HISS": 3.46, "r²SCAN": 2.54}, "longest_move_of_an_atom_Å": {"HSE06": 0.21, "DD-r²SCAN": 0.22, "HISS": 0.25, "r²SCAN": 0.17}, "part_of_each_relaxation_energy_from_ions_beyond_the_cell_eV": 0.29, "states": [{"charge": 1, "net_spin_μB": 1, "structure_in_HSE06": "One Ga lies on a 7-fold site of Hf, with 6 O at 1.97 to 2.05 Å. One Ta lies on a 7-fold site of Hf, with 7 O at 1.93 to 2.27 Å. Those two atoms are 3.65 Å apart.", "relaxation_is_a_rough_one_from_an_extended_curve_in": "HSE06, DD-r²SCAN and r²SCAN", "relaxation_energy_eV": {"HSE06": 1.15, "DD-r²SCAN": 1.31, "HISS": 1.47, "r²SCAN": 0.78}, "phonon_energy_meV": {"HSE06": 28, "DD-r²SCAN": 29, "HISS": 29, "r²SCAN": 26}, "Huang_Rhys_factor": {"HSE06": 34.0, "DD-r²SCAN": 39.0, "HISS": 44.0, "r²SCAN": 22.0}}, {"charge": 0, "net_spin_μB": 0, "structure_in_HSE06": "One Ga lies on a 7-fold site of Hf, with 6 O at 1.94 to 2.26 Å. One Ta lies on a 7-fold site of Hf, with 7 O at 1.93 to 2.26 Å. Those two atoms are 3.70 Å apart.", "relaxation_energy_eV": {"HSE06": 1.4, "DD-r²SCAN": 1.47, "HISS": 1.56, "r²SCAN": 1.13}, "phonon_energy_meV": {"HSE06": 32, "DD-r²SCAN": 32, "HISS": 32, "r²SCAN": 34}, "Huang_Rhys_factor": {"HSE06": 38.0, "DD-r²SCAN": 40.0, "HISS": 44.0, "r²SCAN": 28.0}}], "electron_capture": {"reaction": "Ga_Hf–Ta_Hf(+1) + e⁻ → Ga_Hf–Ta_Hf(0)", "centre": "attractive", "energy_released_eV": {"HSE06": 4.89, "DD-r²SCAN": 5.18, "HISS": 5.22, "r²SCAN": 4.36}, "barrier_on_the_curves_eV": {"DD-r²SCAN": "over 2.5", "HISS": "over 2.5"}, "Marcus's_barrier_eV": {"HSE06": "over 2.5", "DD-r²SCAN": "over 2.5", "HISS": 2.26, "r²SCAN": "over 2.5"}, "emitted_light_eV": {"HSE06": 3.49, "DD-r²SCAN": 3.71, "HISS": 3.66, "r²SCAN": 3.23}, "its_width_at_0_K_eV": {"HSE06": 0.56, "DD-r²SCAN": 0.56, "HISS": 0.57, "r²SCAN": 0.56}, "doubts_on_the_cross_section": "In HSE06 the capture releases over three times its relaxation energy, where one vibration gives far too little, and other routes usually take over. An attractive centre often captures much faster through its hydrogen-like states.", "direct_multiphonon_cross_section_at_300_K_cm²": {"HSE06": "under 1e-24", "DD-r²SCAN": "under 1e-24", "HISS": "under 1e-24", "r²SCAN": "under 1e-24"}, "in_HSE06": {"coupling_eV_per_u½Å": 0.012, "coupling_taken_at": "Ga_Hf–Ta_Hf(+1)", "Sommerfeld_factor_at_300_K": 9.2}}, "hole_capture": {"reaction": "Ga_Hf–Ta_Hf(0) + h⁺ → Ga_Hf–Ta_Hf(+1)", "centre": "neutral", "energy_released_eV": {"HSE06": 0.73, "DD-r²SCAN": 1.16, "HISS": 1.28, "r²SCAN": 0.11}, "barrier_rests_on_an_extended_curve_in": "HSE06, DD-r²SCAN and r²SCAN", "barrier_on_the_curves_eV": {"HSE06": 0.05, "DD-r²SCAN": 0.01, "HISS": 0.01}, "Marcus's_barrier_eV": {"HSE06": 0.06, "DD-r²SCAN": 0.01, "HISS": 0.01, "r²SCAN": 0.19}, "absorbed_light_that_frees_the_carrier_eV": {"HSE06": 2.13, "DD-r²SCAN": 2.62, "HISS": 2.83, "r²SCAN": 1.24}, "doubts_on_the_cross_section": "A value over 1.7e-14 cm² passes what s-wave scattering allows at 300 K, so it only shows that the capture is very fast.", "direct_multiphonon_cross_section_at_300_K_cm²": {"HSE06": 7.3e-15, "DD-r²SCAN": 3.4e-14, "HISS": 3.2e-14, "r²SCAN": 5.7e-17}, "its_range_among_the_hybrids_in_decades": 0.7, "in_HSE06": {"coupling_eV_per_u½Å": 0.035, "coupling_taken_at": "Ga_Hf–Ta_Hf(+1)", "Sommerfeld_factor_at_300_K": 1.0, "coefficient_at_300_K_cm³_per_s": 5.4e-08, "cross_section_cm²": {"150 K": 7.2e-15, "450 K": 7.3e-15}, "its_activation_energy_near_300_K_eV": 0.0}}, "agreement_between_methods": {"the_level_lies": {"in the gap's lower half": "HSE06, DD-r²SCAN, HISS and r²SCAN"}, "the_lower_barrier_on_the_curves_is": {"the hole's": "HSE06, DD-r²SCAN, HISS and r²SCAN"}, "the_electron's_capture_is": {"inverted": "HSE06, DD-r²SCAN, HISS and r²SCAN"}, "the_hole's_capture_is": {"not inverted": "HSE06, DD-r²SCAN, HISS and r²SCAN"}, "range_of_λ_among_the_hybrids_as_percent_of_its_mean": 17}, "atoms_in_HSE06": {"orbital_that_takes_the_carrier": "By Löwdin's projections at x = 0.5 and one k-point, which can make like atoms differ, it has 64% on O5 (mostly p), 11% on O8 (mostly p) and 9% on O13 (mostly p), and 4% on the half of the atoms that is furthest from the defect.", "bonds_and_near_distances_that_change_most_Å_from_+1_to_0": ["O5–Hf2 2.374 → 2.158", "O9–Ga1 2.045 → 2.256", "Zr1–O5 2.349 → 2.141", "O14–Zr1 2.218 → 2.350", "O13–Hf1 2.227 → 2.134", "Hf2–O16 2.056 → 2.139"], "columns": "atom | place at x = 0, in Å from the defect's middle | move to x = 1, in Å | moments at x = 0 and 1, in μB | Bader charges likewise", "nearest_atoms": ["Ga1 | 1.41 1.15 0.12 | -0.09 0.17 -0.09 | 0.01 0.00 | 2.05 2.04", "Ta1 | -1.41 -1.15 -0.12 | -0.02 0.00 0.00 | 0.00 0.00 | 3.12 3.11", "O1 | -2.29 -2.73 -0.79 | 0.00 -0.01 0.01 | 0.00 0.00 | -1.33 -1.33", "O2 | -0.59 -0.03 -1.46 | -0.02 -0.01 -0.01 | 0.01 0.00 | -1.28 -1.29", "O3 | 1.74 2.18 1.76 | 0.01 0.01 -0.03 | 0.01 0.00 | -1.35 -1.35", "O4 | -0.08 0.18 1.02 | -0.02 0.03 -0.01 | 0.00 0.00 | -1.34 -1.34", "O5 | 0.36 2.61 -0.80 | -0.05 0.13 -0.01 | 0.77 0.00 | -0.85 -1.36", "O6 | 2.16 -0.10 -1.29 | -0.04 0.05 0.00 | 0.00 0.00 | -1.37 -1.37", "O7 | -2.69 -0.18 1.12 | -0.02 -0.01 0.01 | 0.00 0.00 | -1.36 -1.36", "O8 | 2.86 2.25 -0.79 | 0.08 0.00 -0.03 | 0.09 0.00 | -1.32 -1.36", "O9 | 2.52 -0.16 1.22 | 0.00 -0.01 0.00 | 0.00 0.00 | -1.37 -1.36", "O10 | -0.91 -2.12 1.63 | 0.00 0.01 0.00 | 0.00 0.00 | -1.34 -1.35", "O11 | 0.27 -2.18 -0.76 | 0.00 0.00 0.00 | 0.00 0.00 | -1.35 -1.35", "O12 | -3.06 -0.17 -1.33 | -0.02 -0.02 0.01 | 0.00 0.00 | -1.36 -1.36", "O13 | -2.22 2.20 -0.83 | -0.12 -0.01 0.00 | 0.07 0.00 | -1.34 -1.38", "Hf1 | -4.06 1.19 -0.08 | -0.02 0.01 0.00 | 0.00 0.00 | 2.78 2.78", "Zr1 | 0.92 3.89 -2.69 | -0.03 -0.07 0.12 | 0.00 0.00 | 2.74 2.75", "Hf2 | -1.47 3.91 -0.03 | 0.07 -0.08 -0.05 | 0.00 0.00 | 2.77 2.78", "O14 | 2.48 4.90 -3.90 | 0.02 0.01 0.01 | 0.00 0.00 | -1.38 -1.38", "O15 | 5.54 2.85 -0.83 | 0.04 0.02 0.01 | 0.01 0.00 | -1.38 -1.38", "O16 | -2.80 4.89 1.20 | 0.01 -0.02 -0.02 | 0.00 0.00 | -1.38 -1.39"]}, "curves_in_HSE06": {"columns": "x | Q in u½Å | the cell's energy in eV above its own minimum, of Ga_Hf–Ta_Hf(+1) | of Ga_Hf–Ta_Hf(0). Brackets mark a point that the curve leaves out, as one charge's electrons are changing their state there or before it, and a dash one that wasn't obtained.", "points": ["-1.57 | -4.97 | 2.624 | 6.801", "-1.17 | -3.71 | 1.414 | 4.893", "-0.78 | -2.47 | 0.608 | 3.334", "-0.38 | -1.22 | 0.146 | 2.073", "0.00 | 0.00 | 0.000 | 1.116", "0.25 | 0.79 | 0.059 | 0.643", "0.50 | 1.59 | 0.232 | 0.294", "0.75 | 2.38 | 0.497 | 0.076", "1.00 | 3.17 | (0.772) | 0.000", "1.34 | 4.26 | (0.963) | 0.154", "1.67 | 5.30 | – | 0.619", "1.99 | 6.31 | – | 1.421", "2.31 | 7.33 | – | 2.625"]}, "host_crystal": {"primitive_cell_Å": ["0.0000 5.0511 0.0000", "-0.0077 0.0000 5.0781", "5.2654 0.0000 -0.0080"], "supercell_matrix": [[-2, 1, -1], [1, -2, -1], [-1, -2, 1]], "nearest_image_Å": 12.5, "means_over_directions_in_r²SCAN": {"optical_permittivity": 4.88, "static_permittivity": 23.6, "mean_longitudinal_optical_phonon_meV": 83}, "masses_of_one_band_and_valley_in_HSE06": {"electron": {"density_of_states": 1.8, "harmonic_mean": 1.8}, "hole": {"density_of_states": 2.5, "harmonic_mean": 1.7}}}, "notes_on_the_results": {"notes_with_values_in_HSE06_unless_they_name_another_method": ["The search for starts, in HSE06 or r²SCAN, met a state well under its own lowest Ga_Hf–Ta_Hf(+1), at this charge or another, in which the host had rearranged further or another defect had formed. That state wasn't taken as a start.", "With no defect, this host traps two holes in HSE06 as an O–O bond, and this level is little deeper than that, if at all. "]}, "run_times": ["HSE06 relaxation and search for lower electronic states in our DFT code, 3 runs (144 atoms): 32 to 46 s each on one H100.", "HSE06 in our DFT code: both charges' relaxations, the points of both curves, and the searches for lower electronic states (144 atoms): 233 s on one H100.", "HSE06 relaxation of the perfect supercell, and band edges in the primitive cell, in our DFT code (144 atoms): 24 s on one H200.", "HSE06 electron–phonon couplings with the band edges in our DFT code (144 atoms): 154 s on one H100.", "DD-r²SCAN in our DFT code: both charges' relaxations, the points of both curves, and the searches for lower electronic states (144 atoms): 292 s on one H100.", "DD-r²SCAN relaxation of the perfect supercell, and band edges in the primitive cell, in our DFT code (144 atoms): 24 s on one H200.", "HISS in our DFT code: both charges' relaxations, the points of both curves, and the searches for lower electronic states (144 atoms): 364 s on one H100.", "HISS relaxation of the perfect supercell, and band edges in the primitive cell, in our DFT code (144 atoms): 34 s on one H200.", "r²SCAN in our DFT code: both charges' relaxations, the points of both curves, and the searches for lower electronic states (144 atoms): 1,235 s on 32 vCPUs (AMD EPYC 9755).", "r²SCAN relaxation of the perfect supercell, and band edges in the primitive cell, in our DFT code (144 atoms): 17 s on 32 vCPUs (AMD EPYC)."]}